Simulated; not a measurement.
{"formula": "C31H26N2O4S2", "space_group": "P1", "property": "electric field gradients and quadrupole couplings", "method": {"name": "r²SCAN+rVV10", "program": "dft", "known_error": "In our tests on 74 crystals, 83 quadrupole couplings of various elements lay typically 10% from the measured ones, and within 25% four times in five, though small ones can be far off."}, "notes": ["The gradients are for atoms at rest. Vzz is the tensor's principal value of largest size. A coupling is the size of eQVzz/h, for the isotope's tabulated quadrupole moment Q (Stone, IAEA, INDC(NDS)-0833, 2021). A site's number counts its element's sites in the structure's order.", "Our tests had no ²H, and no ¹⁴N in a molecule. Where water or a CH₃, NH₃ or NH₄ group turns, a measured coupling is an average, and can be far smaller."], "caution": "Some of these results are doubtful; see the notes after them.", "structure": {"cell": {"a": 7.138, "b": 8.367, "c": 10.429, "alpha": 77.95, "beta": 87.24, "gamma": 88.21}, "sites": [["C", "1a", 0, 0, 0], ["C", "1a", 0.006, 0.8491, 0.0911], ["C", "1a", 0.0272, 0.5384, 0.7857], ["C", "1a", 0.0971, 0.3438, 0.6881], ["C", "1a", 0.1509, 0.3693, 0.4421], ["C", "1a", 0.1722, 0.1154, 0.5724], ["C", "1a", 0.2005, 0.4982, 0.7023], ["C", "1a", 0.2235, 0.2539, 0.3595], ["C", "1a", 0.2349, 0.1034, 0.4366], ["C", "1a", 0.3538, 0.1373, 0.1617], ["C", "1a", 0.3655, 0.987, 0.2392], ["C", "1a", 0.3793, 0.7403, 0.8995], ["C", "1a", 0.4133, 0.1235, 0.0254], ["C", "1a", 0.4366, 0.8706, 0.1575], ["C", "1a", 0.4905, 0.8909, 0.9133], ["C", "1a", 0.5554, 0.6856, 0.8262], ["C", "1a", 0.5762, 0.3967, 0.5045], ["C", "1a", 0.5798, 0.247, 0.5972], ["C", "1a", 0.6475, 0.4047, 0.3792], ["C", "1a", 0.6559, 0.1087, 0.5629], ["C", "1a", 0.6736, 0.7961, 0.891], ["C", "1a", 0.7251, 0.2631, 0.3401], ["C", "1a", 0.732, 0.1107, 0.4339], ["C", "1a", 0.7905, 0.2692, 0.211], ["C", "1a", 0.8079, 0.9688, 0.3962], ["C", "1a", 0.8199, 0.8122, 0.4961], ["C", "1a", 0.8609, 0.1294, 0.171], ["C", "1a", 0.8693, 0.9764, 0.2644], ["C", "1a", 0.9105, 0.4274, 0.7201], ["C", "1a", 0.9287, 0.1363, 0.0396], ["C", "1a", 0.943, 0.8375, 0.2187], ["H", "1a", -0.0167, 0.6662, 0.7727], ["H", "1a", 0.0443, 0.4885, 0.8901], ["H", "1a", 0.0516, 0.0065, 0.8995], ["H", "1a", 0.0612, 0.7407, 0.0597], ["H", "1a", 0.1319, 0.243, 0.7687], ["H", "1a", 0.2113, 0.5865, 0.6094], ["H", "1a", 0.2498, 0.7645, 0.8473], ["H", "1a", 0.3351, 0.4786, 0.7482], ["H", "1a", 0.3562, 0.6576, 0.9941], ["H", "1a", 0.4664, 0.9916, 0.8301], ["H", "1a", 0.5152, 0.5053, 0.5326], ["H", "1a", 0.5219, 0.2422, 0.6961], ["H", "1a", 0.549, 0.73, 0.7203], ["H", "1a", 0.5908, 0.5554, 0.8464], ["H", "1a", 0.6418, 0.5184, 0.3072], ["H", "1a", 0.6561, -0.0051, 0.6348], ["H", "1a", 0.6822, 0.7558, 0.5149], ["H", "1a", 0.7246, 0.7288, 0.9842], ["H", "1a", 0.7883, 0.8647, 0.8343], ["H", "1a", 0.7852, 0.3848, 0.1406], ["H", "1a", 0.8024, 0.3513, 0.7779], ["H", "1a", 0.8656, 0.8339, 0.5893], ["H", "1a", 0.8507, 0.4972, 0.6308], ["H", "1a", 0.9179, 0.724, 0.4656], ["H", "1a", 0.9225, 0.2533, 0.9716], ["H", "1a", 0.9517, 0.72, 0.2852], ["O", "1a", 0.1187, 0.5142, 0.4057], ["O", "1a", 0.1628, 0.0042, 0.6681], ["O", "1a", 0.4203, 0.2334, 0.9288], ["O", "1a", 0.4702, 0.726, 0.1947], ["N", "1a", 0.1265, 0.2787, 0.57], ["N", "1a", 0.4591, 0.9599, 0.0291], ["S", "1a", 0.2823, 0.3258, 0.1939], ["S", "1a", 0.3097, 0.9155, 0.405]], "relaxed_in": "r²SCAN+rVV10", "starting_structure": "a measured one from the Crystallography Open Database"}, "values": {"sites": {"C1": {"Vzz_1e21_V_per_m2": 3.1, "asymmetry": 0.16}, "C2": {"Vzz_1e21_V_per_m2": 2.97, "asymmetry": 0.23}, "C3": {"Vzz_1e21_V_per_m2": -0.71, "asymmetry": 0.26}, "C4": {"Vzz_1e21_V_per_m2": 3.53, "asymmetry": 0.23}, "C5": {"Vzz_1e21_V_per_m2": 3.14, "asymmetry": 0.64}, "C6": {"Vzz_1e21_V_per_m2": 3.28, "asymmetry": 0.54}, "C7": {"Vzz_1e21_V_per_m2": -1.07, "asymmetry": 0.8}, "C8": {"Vzz_1e21_V_per_m2": -1.72, "asymmetry": 0.13}, "C9": {"Vzz_1e21_V_per_m2": -1.75, "asymmetry": 0.08}, "C10": {"Vzz_1e21_V_per_m2": -1.74, "asymmetry": 0.07}, "C11": {"Vzz_1e21_V_per_m2": -1.72, "asymmetry": 0.13}, "C12": {"Vzz_1e21_V_per_m2": -1.07, "asymmetry": 0.81}, "C13": {"Vzz_1e21_V_per_m2": 3.25, "asymmetry": 0.55}, "C14": {"Vzz_1e21_V_per_m2": 3.14, "asymmetry": 0.64}, "C15": {"Vzz_1e21_V_per_m2": 3.47, "asymmetry": 0.22}, "C16": {"Vzz_1e21_V_per_m2": -0.71, "asymmetry": 0.33}, "C17": {"Vzz_1e21_V_per_m2": 2.94, "asymmetry": 0.25}, "C18": {"Vzz_1e21_V_per_m2": 3.11, "asymmetry": 0.15}, "C19": {"Vzz_1e21_V_per_m2": 3.35, "asymmetry": 0.25}, "C20": {"Vzz_1e21_V_per_m2": 2.86, "asymmetry": 0.29}, "C21": {"Vzz_1e21_V_per_m2": -0.77, "asymmetry": 0.84}, "C22": {"Vzz_1e21_V_per_m2": 2.9, "asymmetry": 0.17}, "C23": {"Vzz_1e21_V_per_m2": 2.51, "asymmetry": 0.1}, "C24": {"Vzz_1e21_V_per_m2": 2.82, "asymmetry": 0.28}, "C25": {"Vzz_1e21_V_per_m2": 3.03, "asymmetry": 0.19}, "C26": {"Vzz_1e21_V_per_m2": -0.86, "asymmetry": 0.92}, "C27": {"Vzz_1e21_V_per_m2": 2.86, "asymmetry": 0.18}, "C28": {"Vzz_1e21_V_per_m2": 2.57, "asymmetry": 0.12}, "C29": {"Vzz_1e21_V_per_m2": -0.82, "asymmetry": 0.79}, "C30": {"Vzz_1e21_V_per_m2": 2.88, "asymmetry": 0.34}, "C31": {"Vzz_1e21_V_per_m2": 3.34, "asymmetry": 0.25}, "H1": {"Vzz_1e21_V_per_m2": 2.85, "asymmetry": 0.01, "isotope": "2H", "quadrupole_coupling_size_MHz": 0.197, "highest_NQR_line_MHz": 0.148}, "H2": {"Vzz_1e21_V_per_m2": 2.78, "asymmetry": 0.02, "isotope": "2H", "quadrupole_coupling_size_MHz": 0.192, "highest_NQR_line_MHz": 0.145}, "H3": {"Vzz_1e21_V_per_m2": 2.77, "asymmetry": 0.06, "isotope": "2H", "quadrupole_coupling_size_MHz": 0.192, "highest_NQR_line_MHz": 0.147}, "H4": {"Vzz_1e21_V_per_m2": 2.89, "asymmetry": 0.05, "isotope": "2H", "quadrupole_coupling_size_MHz": 0.2, "highest_NQR_line_MHz": 0.152}, "H5": {"Vzz_1e21_V_per_m2": 2.68, "asymmetry": 0.1, "isotope": "2H", "quadrupole_coupling_size_MHz": 0.185, "highest_NQR_line_MHz": 0.143}, "H6": {"Vzz_1e21_V_per_m2": 2.77, "asymmetry": 0.01, "isotope": "2H", "quadrupole_coupling_size_MHz": 0.192, "highest_NQR_line_MHz": 0.144}, "H7": {"Vzz_1e21_V_per_m2": 2.82, "asymmetry": 0.01, "isotope": "2H", "quadrupole_coupling_size_MHz": 0.195, "highest_NQR_line_MHz": 0.147}, "H8": {"Vzz_1e21_V_per_m2": 2.83, "asymmetry": 0.02, "isotope": "2H", "quadrupole_coupling_size_MHz": 0.195, "highest_NQR_line_MHz": 0.147}, "H9": {"Vzz_1e21_V_per_m2": 2.78, "asymmetry": 0.01, "isotope": "2H", "quadrupole_coupling_size_MHz": 0.192, "highest_NQR_line_MHz": 0.145}, "H10": {"Vzz_1e21_V_per_m2": 2.69, "asymmetry": 0.09, "isotope": "2H", "quadrupole_coupling_size_MHz": 0.186, "highest_NQR_line_MHz": 0.144}, "H11": {"Vzz_1e21_V_per_m2": 2.89, "asymmetry": 0.05, "isotope": "2H", "quadrupole_coupling_size_MHz": 0.2, "highest_NQR_line_MHz": 0.153}, "H12": {"Vzz_1e21_V_per_m2": 2.77, "asymmetry": 0.06, "isotope": "2H", "quadrupole_coupling_size_MHz": 0.191, "highest_NQR_line_MHz": 0.146}, "H13": {"Vzz_1e21_V_per_m2": 2.81, "asymmetry": 0.02, "isotope": "2H", "quadrupole_coupling_size_MHz": 0.194, "highest_NQR_line_MHz": 0.146}, "H14": {"Vzz_1e21_V_per_m2": 2.82, "asymmetry": 0.01, "isotope": "2H", "quadrupole_coupling_size_MHz": 0.195, "highest_NQR_line_MHz": 0.147}, "H15": {"Vzz_1e21_V_per_m2": 2.8, "asymmetry": 0.07, "isotope": "2H", "quadrupole_coupling_size_MHz": 0.193, "highest_NQR_line_MHz": 0.148}, "H16": {"Vzz_1e21_V_per_m2": 2.92, "asymmetry": 0.07, "isotope": "2H", "quadrupole_coupling_size_MHz": 0.202, "highest_NQR_line_MHz": 0.155}, "H17": {"Vzz_1e21_V_per_m2": 2.78, "asymmetry": 0.02, "isotope": "2H", "quadrupole_coupling_size_MHz": 0.192, "highest_NQR_line_MHz": 0.145}, "H18": {"Vzz_1e21_V_per_m2": 2.79, "asymmetry": 0.01, "isotope": "2H", "quadrupole_coupling_size_MHz": 0.193, "highest_NQR_line_MHz": 0.145}, "H19": {"Vzz_1e21_V_per_m2": 2.79, "asymmetry": 0.0, "isotope": "2H", "quadrupole_coupling_size_MHz": 0.193, "highest_NQR_line_MHz": 0.145}, "H20": {"Vzz_1e21_V_per_m2": 2.85, "asymmetry": 0.08, "isotope": "2H", "quadrupole_coupling_size_MHz": 0.197, "highest_NQR_line_MHz": 0.152}, "H21": {"Vzz_1e21_V_per_m2": 2.78, "asymmetry": 0.0, "isotope": "2H", "quadrupole_coupling_size_MHz": 0.192, "highest_NQR_line_MHz": 0.144}, "H22": {"Vzz_1e21_V_per_m2": 2.8, "asymmetry": 0.03, "isotope": "2H", "quadrupole_coupling_size_MHz": 0.193, "highest_NQR_line_MHz": 0.146}, "H23": {"Vzz_1e21_V_per_m2": 2.81, "asymmetry": 0.01, "isotope": "2H", "quadrupole_coupling_size_MHz": 0.194, "highest_NQR_line_MHz": 0.146}, "H24": {"Vzz_1e21_V_per_m2": 2.77, "asymmetry": 0.05, "isotope": "2H", "quadrupole_coupling_size_MHz": 0.192, "highest_NQR_line_MHz": 0.146}, "H25": {"Vzz_1e21_V_per_m2": 2.9, "asymmetry": 0.07, "isotope": "2H", "quadrupole_coupling_size_MHz": 0.2, "highest_NQR_line_MHz": 0.154}, "H26": {"Vzz_1e21_V_per_m2": 2.85, "asymmetry": 0.08, "isotope": "2H", "quadrupole_coupling_size_MHz": 0.197, "highest_NQR_line_MHz": 0.151}, "O1": {"Vzz_1e21_V_per_m2": -15.8, "asymmetry": 0.09, "isotope": "17O", "quadrupole_coupling_size_MHz": 9.76, "highest_NQR_line_MHz": 2.92}, "O2": {"Vzz_1e21_V_per_m2": -15.3, "asymmetry": 0.04, "isotope": "17O", "quadrupole_coupling_size_MHz": 9.45, "highest_NQR_line_MHz": 2.83}, "O3": {"Vzz_1e21_V_per_m2": -15.2, "asymmetry": 0.04, "isotope": "17O", "quadrupole_coupling_size_MHz": 9.41, "highest_NQR_line_MHz": 2.82}, "O4": {"Vzz_1e21_V_per_m2": -15.8, "asymmetry": 0.1, "isotope": "17O", "quadrupole_coupling_size_MHz": 9.79, "highest_NQR_line_MHz": 2.93}, "N1": {"Vzz_1e21_V_per_m2": -7.6, "asymmetry": 0.05, "Vzz_axis": "at 86° to its shortest bond (to C)", "isotope": "14N", "quadrupole_coupling_size_MHz": 3.76, "highest_NQR_line_MHz": 2.87}, "N2": {"Vzz_1e21_V_per_m2": -7.59, "asymmetry": 0.05, "Vzz_axis": "at 86° to its shortest bond (to C)", "isotope": "14N", "quadrupole_coupling_size_MHz": 3.75, "highest_NQR_line_MHz": 2.86}, "S1": {"Vzz_1e21_V_per_m2": -23.2, "asymmetry": 0.77, "isotope": "33S", "quadrupole_coupling_size_MHz": 38.9, "highest_NQR_line_MHz": 21.3}, "S2": {"Vzz_1e21_V_per_m2": -23.0, "asymmetry": 0.77, "isotope": "33S", "quadrupole_coupling_size_MHz": 38.6, "highest_NQR_line_MHz": 21.1}}}, "ground_state": {"method": "r²SCAN+rVV10", "program": "dft", "energy_above_hull_meV_per_atom": 215, "magnetic_order": "none"}, "notes_on_the_results": {"notes": ["By Löwdin's projections, N1's p orbital along the axis of Vzz holds 1.56 electrons, and the two across it 1.19 each on average; N2's p orbital along the axis of Vzz holds 1.56 electrons, and the two across it 1.19 each on average. These counts move charge from anions to cations, so they compare only between sites with like neighbours, and to about 0.03 electron. In our tests such counts followed large changes of a gradient, but not always those of about 10%.", "Where the asymmetry is near 1, Vzz's sign and axis say little.", "The remaining notes are on the crystal's structure and ground state.", "The crystal's relaxation moved far from the starting structure.", "In our tests on crystals of molecules, so narrow a gap in r²SCAN+rVV10 was typically 25 to 40% narrower than HSE06's, which may itself be too narrow."]}, "run_times": {"this_property": ["r²SCAN+rVV10 single point with electric field gradients (65 atoms, 72 k-points): 47 s on 16 vCPUs (AMD EPYC).", "r²SCAN+rVV10 single point (65 atoms, 72 k-points): 73 s on 16 vCPUs (AMD EPYC).", "Together these used 32 vCPU-minutes."]}}